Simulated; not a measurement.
{"material": "amorphous SiO₂/largely crystalline HfO₂ with an oxide layer of 50% Li and 50% Sn, at 3.6×10¹⁴ cations/cm²", "family": "thinner and thicker dipole layers between amorphous silica and largely crystalline hafnia", "design": {"dopant": "Sn", "codopant": "Li", "share": 50, "cations": 4}, "added_cations_1e14_per_cm2": {"Li": 1.81, "Sn": 1.81}, "method": "Learned potentials made this structure. NEP89 quenched the two films, and PET-MAD relaxed them, and then, with every mass set to 25 u, melted the middle of the stack at 5000 K, held it at 3200 K for 4.5 ps, cooled it to 1400 K in 9 ps and then to 100 K, and relaxed it. r²SCAN at 500 eV (PAW, Γ point, dipole correction) then relaxed it for up to 12 steps, towards 0.12 eV/Å. Atoms tagged 0 stayed where the potentials put them, and those tagged 2 moved as one body. The undoped stacks' and crystalline oxides' values were calculated beforehand in the DFT code, with the same PAW files. A threshold shift is the vacuum step of a blank, which is the same stack with a layer of HfO₂, less this stack's. The blank's layer has as many cations as this one. What HSE06 adds to the blank is taken from a blank with eight. No cell was tested for whether bonds still join the silica to the hafnia.", "check_against_measurements": "At this dose the method failed its check. With La, Al and Y, mean shifts from the blank were 0.165 V off, where predicting no shift gives 0.166, though the three came out in the measured order. From the stack with no layer, which wasn't the check's zero, they were 0.05 V off. The measured values were interpolated or scaled from other doses, and the other elements and quantities are unchecked at this one. No measured shift was compared for Li. No measured shift was compared for Sn.", "limits": "There is no silicon channel, gate metal or fixed charge, and the layer was put at the interface by hand. The potentials have no explicit long-range electrostatics. PET-MAD's energies favour large dipoles more than r²SCAN's do, so it probably exaggerates differences between layers. The slab's free faces can set its gap. The melt's height is fixed by an assumed volume for each oxide, which the added thickness mostly repeats.", "note": "This is one small glass. Its step scatters from glass to glass by 0.6 to 1.2 V, depending on the layer, so only the mean of many is a prediction. A state's shares are as the DFT code divides it among the atoms, and another division would give other shares.", "zero_of_the_shifts": "The blank only adds HfO₂ to HfO₂, which should shift nothing, yet its vacuum step lies 0.21 ± 0.05 V from that of the stack with no layer, for an unknown cause. So the zero of these shifts is unsure by about that much, and those from the blank were mostly more negative than the measured ones.", "threshold_shift_of_all_cells_V": {"mean": -0.306, "standard_error": 0.077, "cells": 124, "mean_from_the_stack_with_no_layer": -0.094}, "r2SCAN": {"vacuum_step_hafnia_less_silica_eV": -0.302, "slab_gap_eV": 3.646, "highest_filled_state_shares": {"Si": 0.0, "O": 0.95, "Hf": 0.0, "Sn": 0.03, "Li": 0.02}, "lowest_empty_state_shares": {"Si": 0.03, "O": 0.57, "Hf": 0.09, "Sn": 0.28, "Li": 0.03}, "threshold_shift_V": -1.523, "largest_force_left_eV_per_angstrom": 0.117, "dopants": {"Li": {"effective_coordination_number": 2.51, "oxygen_bond_angstrom": 1.976, "share_of_its_oxygens_on_Si": 0.83, "share_of_its_oxygens_on_Hf": 0.17}, "Sn": {"effective_coordination_number": 4.37, "oxygen_bond_angstrom": 1.977, "share_of_its_oxygens_on_Si": 0.56, "share_of_its_oxygens_on_Hf": 0.44}}, "Si_O_Si_bridges": 43, "oxygens_on_one_Si": 10, "O_O_bonds": 0}, "structure_from_the_learned_potentials": {"cell_angstrom": [10.5, 10.5, 28.0], "elements": "Si O Si O O O O O O Si O O Si O O O Si O O O Si O O O Si O O O O O Si O Si Si Si Si Si Si O O O O O Si Si O O O Si O O Si O Si Si O O Si O Si O O O O Si O O O O O Si O O Hf O O O O O O O O Hf Hf O Hf O O Hf O O O O O O O O O Hf Hf Hf Hf Hf Hf Hf O Hf O O O O O Hf Hf Hf Hf O O O Hf O O O Hf O O O Hf O O O O O Hf Hf O O O O Hf O Hf O O Sn Sn O O O O Li O Li", "tags": "001010011000010001111111000001010000111000110110110101100110010001101110211221221112112121212112221212111221111211212211222211222212122112121221111111111", "positions_angstrom": [[4.132, 8.754, 6.183], [2.688, 8.373, 5.481], [10.486, 9.986, 11.69], [7.721, 10.191, 6.544], [9.004, 9.438, 11.503], [3.812, 10.216, 6.79], [1.936, 1.716, 6.301], [4.136, 3.359, 10.344], [6.756, 9.229, 14.651], [5.612, 3.394, 6.894], [0.353, 2.418, 8.391], [10.269, 0.332, 6.897], [8.254, 7.881, 8.718], [9.612, 3.165, 10.489], [8.756, 3.938, 8.153], [3.432, 5.638, 8.601], [9.342, 2.672, 8.984], [1.786, 2.761, 10.54], [1.634, 8.157, 14.917], [6.649, 2.797, 10.92], [5.298, 9.951, 14.839], [4.048, 5.761, 13.984], [7.108, 0.588, 12.519], [1.107, 6.378, 10.02], [0.407, 1.832, 6.852], [3.043, 1.366, 8.57], [9.001, 9.326, 8.701], [4.945, 4.82, 6.471], [0.233, 7.231, 5.802], [0.998, 8.842, 11.187], [9.237, 6.753, 6.241], [3.076, 7.51, 10.618], [8.638, 3.799, 6.526], [2.546, 6.866, 9.226], [3.883, 5.871, 7.046], [1.753, 7.31, 6.328], [1.538, 7.337, 11.351], [6.738, 2.134, 12.436], [3.673, 0.966, 11.183], [9.83, 2.774, 6.025], [2.514, 5.866, 6.151], [5.71, 3.415, 8.499], [0.33, 2.57, 12.73], [0.997, 1.453, 13.721], [7.04, 8.724, 6.325], [6.837, 4.914, 14.779], [1.146, 6.678, 12.73], [8.46, 1.379, 8.506], [5.666, 3.788, 10.08], [0.145, 0.789, 10.72], [4.424, 7.41, 7.071], [7.012, 6.416, 11.227], [5.634, 8.903, 5.52], [8.022, 4.655, 13.675], [0.374, 2.334, 11.154], [9.16, 6.843, 7.864], [8.917, 5.226, 5.813], [3.175, 2.076, 10.082], [6.49, 7.763, 11.939], [3.354, 1.25, 7.002], [6.888, 8.104, 7.846], [8.089, 6.982, 10.057], [7.098, 3.296, 6.229], [4.581, 2.198, 6.49], [8.854, 0.055, 7.656], [2.622, 1.577, 13.53], [4.504, 10.267, 13.456], [1.863, 7.658, 7.948], [6.005, 5.363, 10.428], [4.626, 8.675, 15.62], [3.982, 1.159, 12.784], [8.114, 7.74, 5.578], [9.108, 1.472, 22.465], [6.706, 1.613, 17.19], [10.433, 4.912, 18.343], [6.298, 1.469, 22.515], [9.108, 4.974, 22.462], [7.944, 8.403, 18.761], [1.368, 3.22, 20.703], [3.864, 8.47, 22.466], [2.706, 8.476, 18.864], [0.098, 10.082, 16.824], [1.336, 8.477, 17.093], [10.403, 10.218, 22.092], [7.869, 4.978, 18.775], [3.861, 3.112, 18.285], [3.859, 1.476, 22.461], [5.191, 1.335, 18.468], [7.736, 1.471, 20.992], [7.68, 10.229, 17.016], [3.9, 6.72, 20.506], [0.025, 7.004, 16.497], [9.114, 8.472, 22.466], [2.664, 2.881, 16.8], [5.577, 6.401, 17.234], [3.856, 4.974, 22.466], [6.298, 4.97, 22.516], [3.893, 3.227, 20.506], [6.945, 4.946, 16.799], [5.153, 6.721, 22.092], [6.776, 8.327, 17.037], [2.487, 4.972, 20.99], [9.321, 3.318, 18.445], [9.436, 6.657, 18.272], [4.008, 6.816, 18.394], [6.619, 3.221, 20.702], [10.405, 6.721, 22.087], [8.019, 6.754, 16.743], [8.102, 3.145, 16.803], [5.546, 3.503, 17.184], [7.948, 1.483, 18.878], [9.145, 3.22, 20.508], [10.416, 6.904, 14.418], [1.423, 1.327, 16.963], [7.735, 4.971, 20.992], [3.949, 10.236, 18.432], [9.148, 10.219, 20.508], [1.049, 4.971, 22.513], [9.442, 5.124, 14.27], [9.272, 10.184, 18.335], [1.048, 1.47, 22.519], [6.305, 8.472, 22.517], [6.622, 10.22, 20.7], [5.148, 3.221, 22.09], [7.82, 5.496, 12.272], [5.468, 0.725, 15.805], [6.624, 6.722, 20.705], [5.156, 10.219, 22.09], [1.372, 10.221, 20.704], [3.898, 10.218, 20.509], [10.48, 8.388, 18.664], [9.148, 6.722, 20.506], [10.434, 1.636, 18.292], [2.491, 8.472, 20.992], [2.484, 1.471, 20.992], [2.664, 1.413, 18.906], [3.246, 4.98, 18.836], [1.374, 6.723, 20.698], [9.059, 8.08, 13.87], [10.399, 3.22, 22.092], [2.669, 10.201, 16.881], [7.74, 8.471, 20.993], [1.055, 8.469, 22.515], [2.822, 6.928, 16.834], [7.661, 9.132, 12.88], [3.384, 7.226, 14.913], [7.756, 3.074, 13.284], [0.447, 0.01, 13.169], [0.614, 1.749, 15.215], [5.256, 8.692, 18.315], [4.975, 4.252, 14.188], [5.162, 2.305, 13.023], [9.85, 5.727, 9.548]]}, "structure_after_r2SCAN": {"cell_angstrom": [10.5, 10.5, 28.0], "elements": "Si O Si O O O O O O Si O O Si O O O Si O O O Si O O O Si O O O O O Si O Si Si Si Si Si Si O O O O O Si Si O O O Si O O Si O Si Si O O Si O Si O O O O Si O O O O O Si O O Hf O O O O O O O O Hf Hf O Hf O O Hf O O O O O O O O O Hf Hf Hf Hf Hf Hf Hf O Hf O O O O O Hf Hf Hf Hf O O O Hf O O O Hf O O O Hf O O O O O Hf Hf O O O O Hf O Hf O O Sn Sn O O O O Li O Li", "tags": "001010011000010001111111000001010000111000110110110101100110010001101110211221221112112121212112221212111221111211212211222211222212122112121221111111111", "positions_angstrom": [[4.132, 8.754, 6.183], [2.688, 8.373, 5.481], [10.404, 9.941, 11.63], [7.721, 10.191, 6.544], [8.901, 9.461, 11.431], [3.812, 10.216, 6.79], [1.936, 1.716, 6.301], [4.067, 3.356, 10.314], [6.582, 9.104, 14.494], [5.612, 3.394, 6.894], [0.353, 2.418, 8.391], [10.269, 0.332, 6.897], [8.254, 7.881, 8.718], [9.576, 3.147, 10.492], [8.756, 3.938, 8.153], [3.432, 5.638, 8.601], [9.342, 2.672, 8.984], [1.724, 2.768, 10.544], [1.35, 8.118, 14.908], [6.554, 2.766, 10.903], [5.191, 9.896, 14.729], [3.932, 5.985, 13.886], [6.953, 0.522, 12.439], [1.096, 6.327, 9.977], [0.407, 1.832, 6.852], [3.043, 1.366, 8.57], [9.001, 9.326, 8.701], [4.945, 4.82, 6.471], [0.233, 7.231, 5.802], [0.876, 8.767, 11.121], [9.237, 6.753, 6.241], [3.021, 7.503, 10.636], [8.638, 3.799, 6.526], [2.546, 6.866, 9.226], [3.883, 5.871, 7.046], [1.753, 7.31, 6.328], [1.465, 7.283, 11.324], [6.598, 2.069, 12.402], [3.536, 0.933, 11.167], [9.83, 2.774, 6.025], [2.514, 5.866, 6.151], [5.71, 3.415, 8.499], [0.247, 2.505, 12.737], [0.88, 1.359, 13.716], [7.04, 8.724, 6.325], [6.603, 4.785, 14.74], [1.036, 6.615, 12.693], [8.46, 1.379, 8.506], [5.6, 3.773, 10.066], [0.117, 0.763, 10.687], [4.424, 7.41, 7.071], [6.933, 6.386, 11.171], [5.634, 8.903, 5.52], [7.824, 4.57, 13.66], [0.326, 2.3, 11.163], [9.16, 6.843, 7.864], [8.917, 5.226, 5.813], [3.105, 2.073, 10.08], [6.397, 7.764, 11.788], [3.354, 1.25, 7.002], [6.888, 8.104, 7.846], [8.075, 6.927, 10.032], [7.098, 3.296, 6.229], [4.581, 2.198, 6.49], [8.854, 0.055, 7.656], [2.504, 1.513, 13.555], [4.322, 10.151, 13.373], [1.863, 7.658, 7.948], [5.93, 5.351, 10.361], [4.49, 8.721, 15.67], [3.844, 1.089, 12.769], [8.114, 7.74, 5.578], [8.674, 1.259, 22.456], [6.341, 1.472, 17.14], [10.037, 4.735, 18.335], [5.865, 1.257, 22.506], [8.675, 4.762, 22.453], [7.531, 8.197, 18.79], [0.935, 3.008, 20.694], [3.431, 8.258, 22.457], [2.265, 8.247, 18.852], [-0.302, 9.919, 16.83], [0.941, 8.313, 17.087], [9.97, 10.006, 22.082], [7.466, 4.788, 18.754], [3.477, 2.909, 18.272], [3.426, 1.264, 22.452], [4.766, 1.075, 18.31], [7.303, 1.259, 20.983], [7.245, 10.013, 17.035], [3.466, 6.507, 20.497], [-0.317, 6.841, 16.447], [8.681, 8.26, 22.456], [2.296, 2.691, 16.798], [5.187, 6.215, 17.216], [3.422, 4.762, 22.457], [5.864, 4.757, 22.507], [3.46, 3.015, 20.497], [6.581, 4.775, 16.782], [4.72, 6.508, 22.083], [6.353, 8.119, 17.112], [2.054, 4.76, 20.981], [8.925, 3.14, 18.446], [9.05, 6.478, 18.263], [3.604, 6.602, 18.387], [6.186, 3.009, 20.693], [9.972, 6.508, 22.078], [7.641, 6.59, 16.746], [7.743, 2.987, 16.778], [5.19, 3.347, 17.234], [7.542, 1.295, 18.859], [8.712, 3.007, 20.499], [10.228, 6.789, 14.358], [1.05, 1.134, 16.987], [7.302, 4.759, 20.982], [3.534, 10.004, 18.447], [8.714, 10.007, 20.499], [0.616, 4.759, 22.504], [9.249, 5.023, 14.239], [8.849, 10.008, 18.329], [0.615, 1.257, 22.51], [5.872, 8.26, 22.508], [6.189, 10.008, 20.69], [4.715, 3.009, 22.08], [7.631, 5.446, 12.273], [5.377, 0.773, 15.526], [6.19, 6.51, 20.696], [4.722, 10.007, 22.081], [0.939, 10.009, 20.694], [3.465, 10.005, 20.5], [10.062, 8.212, 18.647], [8.715, 6.51, 20.496], [10.03, 1.463, 18.284], [2.058, 8.26, 20.983], [2.051, 1.259, 20.983], [2.256, 1.198, 18.895], [2.834, 4.775, 18.802], [0.941, 6.51, 20.688], [8.928, 7.983, 13.735], [9.966, 3.007, 22.083], [2.294, 10.009, 16.871], [7.307, 8.259, 20.984], [0.622, 8.257, 22.506], [2.524, 6.835, 16.761], [7.547, 9.086, 12.783], [3.162, 7.319, 14.922], [7.626, 2.992, 13.247], [0.372, -0.074, 13.111], [0.382, 1.569, 15.188], [4.831, 8.448, 18.392], [4.779, 4.403, 13.985], [5.02, 2.238, 12.966], [9.805, 5.705, 9.536]]}, "run_times": ["melt and quench of 2 cells with the learned potential PET-MAD, 64 runs (153 atoms): 2,410 to 6,810 s each on 4 vCPUs (AMD EPYC, Intel Xeon).", "r²SCAN relaxation, 128 runs (153 atoms): 100 to 807 s each on 16 vCPUs (AMD EPYC, Intel Xeon).", "HSE06 single point, 4 runs (153 atoms): 536 to 932 s each on 16 vCPUs (AMD EPYC, Intel Xeon)."]}